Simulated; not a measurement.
{"property": "migration barrier, by several methods", "host": "HfZrO4", "host_structure": "ordered ferroelectric", "defect": "interstitial He", "charge": 0, "unpaired_electrons": 0, "definition": "The highest point of the lowest path that was found on which the guest can travel without end in at least one direction, counted from the defect's lowest form (a form is a relaxed local minimum), at a fixed charge and spin. As for diffusion in equilibrium, the path needn't pass through that form, though a guest that starts there has to get out of it first. The guest may take a host atom's site while that atom stays beside it (within 3.3 Å for the lowest form, unless the path has a lower one, and about 4.7 Å on the way, or 0.3 Å more in the larger cell). It leaves out the energy to form the defect, and any trapping at others. That path is r²SCAN's, for travel within the (0 1 0) plane, to within about 0.05 eV. Only this charge was tried. It needn't be the stable one at a given Fermi level.", "in_every_method": "The structures are r²SCAN's, in fixed supercells on the host's r²SCAN lattice, and the other methods' values are at those. A method shares the doubts of those that it builds on. There is no zero-point, thermal or spin–orbit term, and the two functionals have no added dispersion term. The values are for supercells with no spin polarisation, and a state with opposite moments on two parts of the defect can be lower.", "check_against_measurements": "The only measured barriers of interstitials in oxides were of H, Li and He in TiO₂, SnO₂ and In₂O₃. The methods agreed far better with each other than with those. The search can miss a lower form or path, which no later method would mend, and a measured barrier can include trapping or be along a harder direction.", "methods": [{"method": "r²SCAN", "program": "dft", "how": "Plane-wave PAW DFT, on the host's r²SCAN lattice, with the supercell fixed and all atoms free. Forms were relaxed from many starts and joined by climbing-image elastic bands, in r²SCAN at 420 eV, in 96 sites with one mean-value k-point. The search then went on from its low forms and hops in 240 sites with the Γ point. In all it took 82 relaxations and 38 bands in r²SCAN. r²SCAN's barrier is from single points on the deciding structures, at 520 eV with one mean-value k-point. Those runs were made earlier, and aren't among the times below.", "known_error": "It missed 5 measured barriers in oxides by 0.42 eV on average (at worst 1.16 too low).", "barrier_eV": 1.4}, {"method": "HSE06", "program": "dft", "how": "r²SCAN's value, plus the change from r²SCAN to HSE06 in self-consistent single points, in 96 sites at 520 eV with one mean-value k-point.", "known_error": "It missed 5 measured barriers in oxides by 0.44 eV on average (at worst 1.17 too low).", "barrier_eV": 1.48}, {"method": "RPA+ on r²SCAN's orbitals", "program": "dft", "how": "r²SCAN's value, plus the change from r²SCAN to exact exchange with random-phase correlation and a local short-range correction, evaluated once on r²SCAN's orbitals. That is for the whole cell of 96 sites at 500 eV, without the cores' correlation, at the one k-point (½, ½, 0).", "known_error": "It missed 5 measured barriers in oxides by 0.47 eV on average (at worst 1.16 too low). Another k-point moved its change by up to 0.24 eV in a test with a small gap, and by 0.03 or less in four others.", "barrier_eV": 1.42, "each_run_with_its_scf": ["47.0 minutes on 32 vCPUs, with 34 GiB", "39.1 minutes on 32 vCPUs, with 33 GiB"]}, {"method": "RPA+ on HSE06's orbitals", "program": "dft", "how": "HSE06's value, plus the change from HSE06 to exact exchange with random-phase correlation and a local short-range correction, evaluated once on HSE06's orbitals. That is for the whole cell of 96 sites at 500 eV, without the cores' correlation, at the one k-point (½, ½, 0).", "known_error": "It missed 5 measured barriers in oxides by 0.47 eV on average (at worst 1.16 too low). Other k-points moved its change by up to 0.05 eV in five hops in Si and Ge.", "barrier_eV": 1.44, "each_run_with_its_scf": ["66.8 minutes on 60 vCPUs, with 48 GiB", "56.5 minutes on 60 vCPUs, with 48 GiB"]}, {"method": "CCSD(T) embedded in RPA+", "program": "dft", "how": "The value in RPA+ on HSE06's orbitals, plus the change when coupled cluster with singles, doubles and perturbative triples replaces it for 94 electrons on and around 1 He, 5 O, 2 Hf and 1 Zr, in the same cell and at the same k-point. It keeps about 8 to 11 virtual natural orbitals for each occupied one, with an MP2 correction for more. The rest of the crystal stays in RPA+.", "known_error": "It missed 5 measured barriers in oxides by 0.46 eV on average (at worst 1.13 too low). A larger region or more virtual orbitals moved it by up to 0.03 eV in five simple closed-shell hops.", "barrier_eV": 1.4, "each_run_with_its_scf_and_rpa": ["237.7 minutes on 60 vCPUs, with 71 GiB", "186.9 minutes on 60 vCPUs, with 70 GiB"]}], "warnings_in_those_runs": {"correlation_precision": "With these settings, the correlated method runs partly below double precision."}, "structures": {"about": "r²SCAN's places in the smaller cell, in Å, of the atoms near the change, at the minimum and then at the saddle, where like atoms are paired by nearness. The saddle needn't lie beside the minimum, so the arrows needn't show a single hop, and an atom's periodic image may be nearer to the guest than the place that is shown. A star marks CCSD(T)'s region.", "unit_cell_ang": [[5.079, 0.0, 0.0], [0.0, 5.051, 0.0], [-0.016, 0.0, 5.266]], "supercell_ang": [[0.032, 0.0, -10.531], [0.016, -10.103, -5.266], [-10.141, 0.0, -5.266]], "atoms": ["He* 0.00 0.00 0.00 → -1.97 1.64 0.75", "O* -1.09 1.51 1.71 → -0.41 1.71 1.94", "O* -3.68 1.55 0.56 → -3.87 1.45 0.59", "Hf* -0.37 -0.16 2.67 → -0.29 -0.13 2.69", "O* -1.32 1.08 -1.04 → -1.01 0.85 -0.86", "O* 0.93 -1.21 1.36 → 0.92 -1.11 1.25", "Hf* -0.39 2.59 0.00 → -0.26 2.56 0.01", "Zr* -2.91 2.54 2.32 → -3.02 2.64 2.40", "O* 1.45 1.58 0.53 → 1.66 1.66 0.41", "Zr 2.21 -0.14 -0.29 → 2.21 -0.15 -0.34", "O -1.63 -1.13 1.05 → -1.62 -1.03 1.11", "O 0.93 -1.53 -1.35 → 0.90 -1.52 -1.37", "O -1.63 3.92 1.06 → -1.67 3.84 1.09", "Zr -2.94 -0.12 -0.33 → -2.97 -0.18 -0.31", "Hf -0.35 -2.52 0.03 → -0.38 -2.47 0.03", "O 1.43 0.85 3.18 → 1.63 0.73 3.17", "O 1.40 0.86 -2.06 → 1.46 0.83 -2.12", "Zr 2.15 2.54 2.32 → 2.08 2.52 2.31", "Hf -0.37 -0.13 -2.63 → -0.37 -0.15 -2.59", "O -1.61 -1.46 -1.56 → -1.64 -1.52 -1.54", "O -1.11 0.88 4.37 → -1.05 0.85 4.42", "O 0.89 3.93 1.27 → 0.89 4.01 1.22", "O -1.64 3.55 3.69 → -1.68 3.54 3.73", "O 0.89 3.54 3.90 → 0.85 3.54 3.90", "O -3.65 0.85 3.17 → -3.55 0.84 3.14", "O -1.63 3.62 -1.59 → -1.63 3.54 -1.55", "O -4.18 3.92 1.29 → -4.22 3.92 1.27", "Hf -0.38 4.91 2.65 → -0.40 4.88 2.66"]}, "run_times": ["r²SCAN single point, in the DFT code, 2 runs (97 atoms): 15 to 17 s each on 16 vCPUs (AMD EPYC).", "HSE06 single point, in the DFT code, 2 runs (97 atoms): 113 to 122 s each on 16 vCPUs (AMD EPYC).", "RPA+ single point on r²SCAN's orbitals, in the DFT code, 2 runs (97 atoms): 2,348 to 2,824 s each on 32 vCPUs (AMD EPYC).", "RPA+ single point on HSE06's orbitals, in the DFT code, with no result, 2 runs (97 atoms): 1,016 to 1,051 s each on 32 vCPUs (AMD EPYC, Intel Xeon).", "RPA+ single point on HSE06's orbitals, in the DFT code, 2 runs (97 atoms): 3,390 to 4,009 s each on 60 vCPUs (Intel Xeon).", "CCSD(T) within RPA+ single point on HSE06's orbitals, in the DFT code, 2 runs (97 atoms): 11,216 to 14,263 s each on 60 vCPUs (Intel Xeon)."]}